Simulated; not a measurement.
{"formula": "La3ScP5", "space_group": "P6_3/mcm", "property": "band gap", "method": {"name": "HSE06, without phonons or spin–orbit coupling", "program": "dft", "known_error": "In our tests HSE06 closed several narrow gaps, of up to 0.3 eV, and an optical one of 0.75 eV. A zero can also be false where the real crystal has a lower symmetry."}, "structure": {"cell": {"a": 8.839, "c": 5.909}, "sites": [["La", "6g", 0.3815, 0, 0.25], ["Sc", "2b", 0, 0, 0], ["P", "4d", "1/3", "2/3", 0], ["P", "6g", 0.7513, 0, 0.25]], "relaxed_in": "r²SCAN", "starting_structure": "a guess, made by putting other elements into another crystal's structure, and relaxing or resizing it with learned potentials"}, "values": {"band_gap_eV": 0.0}, "ground_state": {"method": "r²SCAN", "program": "dft", "energy_above_hull_meV_per_atom": 167, "band_gap_eV": 0.0, "magnetic_order": "none"}, "run_times": {"this_property": ["HSE06 single point with band energies (18 atoms, 45 k-points, bands at 7 k-points): 35 s on 16 vCPUs (AMD EPYC)."]}}